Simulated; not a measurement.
{"molecule": "GeH3(NEt2)", "what": "The cross section and rate for the ionisation of (diethylamino)germane by electrons, with its polarisability, in the gas", "formula": "C4H13GeN", "ligands": {"NEt2": "diethylamido"}, "about": "Each species is calculated as one molecule in vacuum, in its lowest form found. Molecules are chosen to fill series, and some have never been made.", "series": ["The ions of MH3(NEt2), in the gas", "The ions of Ge(NEt2)X3, in the gas", "The ions of GeH3X, in the gas"], "method": {"structure": "The lowest form found of the neutral, a singlet, from starts that the learned potential OrbMol-v2 proposed. It was relaxed in ωB97X-D3(BJ), in PySCF.", "cross_section": "The binary-encounter-Bethe (BEB) model of Kim and Rudd (Phys. Rev. A 50, 3954), a formula with no fitted constant, on the binding and kinetic energies of Hartree–Fock orbitals from PySCF 2.15.1. Those are in def2-TZVP. The level with the largest share (98%) of the orbital that ωB97X-D3(BJ)'s ion lacks is moved to ωB97M-V's vertical ionisation energy, as is any that lies above that, and the others keep Hartree–Fock's energies, which are often too deep. The rates depend strongly on those levels, so they're rougher than the peak. It's the total over all the ions that a collision gives, but leaves out excitation followed by autoionisation. Orbitals of like energies are listed together. Atoms beyond Ne have that basis uncontracted, and SBKJC core potentials, after Huo and Kim (Chem. Phys. Lett. 319, 576). Ionisation from those cores is left out.", "on_G₀W₀'s_levels": "The same sum, on ωB97X-D3(BJ)'s orbitals in that basis, with their binding energies from PySCF's G₀W₀ (density-fitted, by analytic continuation), and with no level moved. Each estimates a band of the photoelectron spectrum, without spin–orbit coupling, though beyond about 20 eV a real band often breaks up into satellites. Levels that DFT puts deeper than 40 eV only keep DFT's energies, and are marked so. A level's make-up is Löwdin's, in the free atoms' orbitals.", "dipole_and_polarisability": "ωB97M-V without its VV10 term, in PySCF, with all electrons in x2c-TZVPPall and diffuse functions. The polarisability is the electronic part alone, from the dipole in small static fields."}, "checks_against_measurements": ["On 13 measured peak cross sections of main-group molecules (etchants, CO2 and halides of Si, Ga, Ge and Sn), BEB on Hartree–Fock's levels is off by a mean of 1.54 Å² (20.6%), and it misses the limits that were set beforehand (20% in values, 50% in their differences, and 85% of those with the right sign). Its mean signed error is -9.8%, and its largest is 3.71 Å². Its differences between related molecules are 38% off, and 10 of the 11 that are clearly not zero have the right sign. On those 13, BEB on G₀W₀'s levels is off by 22.7%, and misses the limits too. On 7 more (alcohols, oxides of nitrogen and C2H2), which are too few to judge, the two are off by 12.5% and 20.6%, or 16.1% and 19.5% with a rough value for SiMe4.", "The rates, and the cross sections away from the peak, aren't checked.", "On 240 measured photoelectron bands up to 20 eV, of 50 small closed-shell molecules with no metal (matched in order), G₀W₀ is off by a mean of 0.24 eV (1.6%) and at most 1.0 eV, which passes the limit of 3% that was set beforehand. On 58 measured first bands of closed shells, many with heavy atoms, G₀W₀ is off by a mean of 0.15 eV (1.3%) and at most 0.5 eV, which passes the limit of 3% that was set beforehand. Radicals' aren't checked.", "On 16 measured polarisabilities (of hydrides, halides, three metallocenes and OsO4), ωB97M-V is off by a mean of 0.31 Å³ (3.6%), which passes the limit of 6% that was set beforehand, as do its trends. It had no case like this one, so this counts as unchecked."], "vertical_ionisation_energy_eV": {"ωB97M-V": 8.05, "PBE0-D3(BJ)": 7.87, "r²SCAN-D4": 7.78, "B2GP-PLYP-D3(BJ)": 8.04, "CCSD(T)": 8.12}, "Hartree–Fock_orbitals_[binding_eV,kinetic_eV,electrons]": [[9.4, 41.6, 2, "moved to the ionisation energy"], [12.2, 30.9, 2], [12.6, 16.4, 2], [12.7, 21.4, 2], [13.0, 31.6, 2], [13.4, 30.6, 2], [13.9, 29.6, 2], [14.6, 29.8, 4], [15.4, 29.2, 2], [16.8, 25.7, 4], [17.3, 26.7, 2], [19.3, 21.7, 2], [22.0, 28.7, 2], [23.0, 35.6, 2], [26.2, 38.1, 2], [27.9, 36.0, 2], [32.4, 44.5, 2], [305.7, 435.9, 8], [422.6, 601.9, 2]], "BEB_cross_section_Å²": {"10 eV": 0.371, "12 eV": 0.732, "15 eV": 2.23, "20 eV": 6.05, "30 eV": 11.8, "50 eV": 16.4, "70 eV": 17.3, "100 eV": 16.8, "200 eV": 13.1, "500 eV": 7.6, "1000 eV": 4.58}, "its_peak": {"eV": 72, "Å²": 17.3}, "BEB_rate_coefficient_for_Maxwellian_electrons_m³_per_s": {"kT = 2 eV": {"value": 5.1e-16, "with_the_methods'_highest_and_lowest_ionisation_energies": [4.9e-16, 5.8e-16]}, "kT = 3 eV": {"value": 3.6e-15, "with_the_methods'_highest_and_lowest_ionisation_energies": [3.5e-15, 3.8e-15]}, "kT = 5 eV": {"value": 2.2e-14, "with_the_methods'_highest_and_lowest_ionisation_energies": [2.2e-14, 2.3e-14]}, "kT = 10 eV": {"value": 1.2e-13, "with_the_methods'_highest_and_lowest_ionisation_energies": [1.2e-13, 1.2e-13]}}, "on_G₀W₀'s_levels": {"G₀W₀_levels_[binding_eV,kinetic_eV,electrons,make-up]": [[8.4, 43.0, 2, "68% N 2p"], [11.5, 32.2, 2, "34% H 1s, 25% C 2p"], [12.1, 19.9, 2, "52% H 1s, 29% Ge 4p"], [12.1, 23.0, 2, "52% H 1s, 26% C 2p"], [12.3, 27.4, 2, "37% H 1s, 32% C 2p"], [12.7, 30.6, 2, "54% C 2p, 35% H 1s"], [13.2, 30.0, 2, "55% C 2p, 38% H 1s"], [13.7, 30.6, 4, "57% C 2p, 28% H 1s"], [14.4, 29.9, 2, "59% C 2p, 25% H 1s"], [15.6, 26.0, 4, "57% C 2p, 26% H 1s"], [16.0, 27.6, 2, "54% C 2p, 21% H 1s"], [17.8, 25.4, 2, "37% H 1s, 22% Ge 4s"], [19.8, 26.1, 2, "28% H 1s"], [20.6, 36.0, 2, "36% C 2s, 32% H 1s"], [23.0, 39.0, 2, "43% C 2s, 27% H 1s"], [24.4, 37.0, 2, "57% C 2s, 25% H 1s"], [27.5, 44.9, 2, "40% N 2s, 29% C 2s"], [279.7, 435.5, 8, "99% C 1s", "DFT's"], [391.6, 601.4, 2, "100% N 1s", "DFT's"]], "BEB_cross_section_Å²": {"10 eV": 0.275, "12 eV": 0.652, "15 eV": 2.7, "20 eV": 7.08, "30 eV": 13.4, "50 eV": 18.2, "70 eV": 19.0, "100 eV": 18.3, "200 eV": 14.2, "500 eV": 8.19, "1000 eV": 4.92}, "its_peak": {"eV": 70, "Å²": 19.0}, "BEB_rate_coefficient_for_Maxwellian_electrons_m³_per_s": {"kT = 2 eV": 5e-16, "kT = 3 eV": 3.9e-15, "kT = 5 eV": 2.6e-14, "kT = 10 eV": 1.3e-13}, "agreement": "Its first level, at 8.37 eV, is 4% above ωB97M-V's vertical ionisation energy. Its peak is 10% above that on Hartree–Fock's levels, and its rate at kT = 3 eV is 10% above theirs."}, "in_ωB97M-V": {"dipole_moment_D": 0.66, "mean_polarisability_Å³": 13.6}, "atoms_in_ωB97X-D3(BJ)_Å": "Ge 0.000 0.000 0.000; H -0.623 -0.055 -1.404; H 1.069 1.119 0.053; H -1.079 0.316 1.047; C 1.073 -1.249 2.731; C 1.648 -1.800 1.431; N 0.723 -1.664 0.312; C 1.109 -2.426 -0.872; C 2.360 -1.929 -1.602; H 0.936 -0.156 2.689; H 0.095 -1.705 2.948; H 1.754 -1.458 3.571; H 1.862 -2.877 1.560; H 2.626 -1.311 1.236; H 0.257 -2.427 -1.572; H 1.255 -3.478 -0.566; H 3.248 -1.954 -0.950; H 2.228 -0.892 -1.951; H 2.574 -2.556 -2.483", "run_times": ["ωB97X-D3(BJ) relaxations of a neutral species, with its vibrations, and its single points in four functionals and with spin–orbit coupling, and its ions at that structure, its Hartree–Fock orbitals and its dipole in small fields, in PySCF (19 atoms): 638 s on 8 vCPUs (AMD EPYC).", "ωB97X-D3(BJ) single points of a neutral and its cation, with the neutral's Hartree–Fock orbitals and G0W0 levels, in PySCF (19 atoms): 104 s on 8 vCPUs (Intel Xeon)."]}